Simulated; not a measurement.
{"what": "Modifying a surface, as before an etch: added Cl, on bare Au(111)", "coverage": "12 Cl atoms in the cell, which is 13.7 per nm², or 1 for each (1×1) cell of the unreconstructed face", "series": "The coverage changes, through 1, 3, 4, 6, 9, 12 and 18 in the cell.", "method": "Plane-wave PAW DFT in our DFT code, with a smooth cutoff centred on 570 eV, a shifted 4×4 mesh, a dipole correction, and Gaussian smearing of 0.2 eV, extrapolated to zero. Slabs and gases were relaxed in r²SCAN+rVV10. RPBE and rev-vdW-DF2 are single points on the r²SCAN+rVV10 structures and lattice, and of those only rev-vdW-DF2 has dispersion. The cell keeps the untreated lattice, so a modified layer can be strained. Energies have no zero-point, thermal or spin–orbit terms, and none is a barrier. Each slab's energy had a search for lower electronic states, spin-polarised ones included. Each gas is the lowest of a few shapes, in each functional's own lowest spin, which needn't be the measured ground state.", "starting_surface": "Au₆₀, over 87.4 Å². The slab was cut from the bulk crystal, with 5 atomic layers. The lowest 2 are held at the bulk's places. It lacks any reconstruction that needs a larger cell or another number of atoms, which the real clean face can have.", "search": "Basin hopping with short anneals, on the learned potentials PET-MAD-XS and PET-MAD-S (1.6), which have no spin, tried 20,733 structures, with the added atoms on the surface, in its bonds and beneath it. From the lowest, 400 more were tried on another learned potential. The lowest structures on like materials, at a lower coverage (repeated at other sites) and with other added elements were also tried here, first on a learned potential. The surface's own atoms could move, but none was added or lost. A structure didn't count if a molecule had come off, if two like added atoms had bonded, if one lay among the held atoms, or if it stood over 6 Å above the starting top. DFT calculated 20 of them and relaxed 11, with PET-MAD-S choosing the optimiser's steps. DFT ranked them without spin, apart from the few that had a search for lower states. The lowest in this cell needn't be the real surface's form, nor one that it can reach.", "known_errors": "This kind's check against measurements passed for structures, and missed for energies and levels. In r²SCAN+rVV10, 25 bond lengths of adatoms on metals, Si and Ge were off by a mean 1.3% (0.03 Å), and the commonest site was right in all 30 layers, though for I on Ni(100) the lowest structure was a rebuilt one, and not the measured overlayer. It overbound H, O, Cl and I on metals by a mean 12% of the bond to the free atom (0.41 eV in 14 cases, against a mark of 8%), and by 28% in the four with a halogen. On those 14, rev-vdW-DF2 erred by 12% and RPBE by 5%. They take the lowest calculated coverage, which can be below the measured one. In r²SCAN+rVV10, eight changes of a work function, ionisation energy or electron affinity were off by a mean 38% (0.51 eV, against a mark of 25%), and 11 of 12 measured signs were right. The largest error was 87% (2.6 eV), for O on diamond, where the search found a rebuilt layer that the real surface needn't have. Against nine measured enthalpies of reactions among main-group gases, the bare electronic energies were off by a mean 2% (0.16 eV) in r²SCAN+rVV10, 8% in RPBE, 5% in rev-vdW-DF2 and 2% in HSE06. Against four of tungsten's fluorides, which also lack spin–orbit coupling, r²SCAN+rVV10 overbound by a mean 7% (0.9 eV). Removal energies haven't been checked against measurements, and aren't etch rates. They can jump by several eV between coverages, with how well the hole heals. Of about 1,600 whose remaining atoms another calculation also reached, a fifth were over 10% lower with the rest in its lowest known form. RPBE's removal energies can be far below the others'. In one test each on Si, TiN and HfO₂, relaxing the slabs in RPBE at its own volume raised them by 1, 5 and 19% (up to 0.65 eV), which closed under a fifth of that difference. A second search, twice as hard and from another seed, ended over 0.05 eV a cell above or below the first in 3 of 78 plain overlayers, and in 33 of 76 rebuilt layers. Those 33 differed by a median 3% of the mean reaction energy (0.04 eV), and four by over 10%. On the same structures and one k-point, VASP differed from our DFT code by a mean 0.7% in both 173 reaction energies (0.01 eV) and 100 removal energies (0.03 eV). Lower structures can still have been missed. A rebuilt layer's shift of levels depends on the structure that its search ended in, which all the methods share. In 76 such layers a second search moved it by a mean 22% (0.24 eV) in r²SCAN+rVV10, and by up to 2 eV, with a change of sign. It moved 78 plain overlayers' shifts by a mean 4%, and seven of those by 0.05 to 0.5 eV.", "lowest_structure_in_r²SCAN+rVV10": "Back bonds broken in the cell: 17. Added atoms that lie beneath a neighbour: 4. Atoms other than H, N, O, S and halogens that lie over 1.2 Å from the starting places that they best match: 2 Au (up to 4.8 Å; 2 lifted by over 1.5 Å, and at most 3.8).", "reaction_energies_eV (negative is downhill)": [{"reaction": "1/2 Cl₂(g) → Cl(surface)", "mean_from_the_starting_surface": {"r²SCAN+rVV10": -0.89, "RPBE": -0.35, "rev-vdW-DF2": -0.73}, "methods_on_its_sign": "they agree", "mean_from_9_to_12_in_the_cell": {"r²SCAN+rVV10": -0.56, "RPBE": -0.15, "rev-vdW-DF2": -0.47}}, {"reaction": "Cl(g) → Cl(surface)", "mean_from_the_starting_surface": {"r²SCAN+rVV10": -2.2, "RPBE": -1.64, "rev-vdW-DF2": -2.15}, "methods_on_its_sign": "they agree"}, {"reaction": "HCl(g) → Cl(surface) + 1/2 H₂(g)", "mean_from_the_starting_surface": {"r²SCAN+rVV10": 0.07, "RPBE": 0.56, "rev-vdW-DF2": 0.13}, "methods_on_its_sign": "they agree"}], "taking_off_an_atom": {"about": "The energy to take one atom of the surface into the gas, alone or with ligands from within 5 Å. PET-MAD-S ranked up to 12 unlike atoms that have enough within that reach, mostly with only their own and the nearest others, and DFT relaxed what the easiest of those left behind. That had no further search, so each value is an upper bound on its reaction's energy in this cell. A lone atom was taken from a modified site. Bonds and moves are net changes, since a like atom can drop into the hole. Only these products were tried.", "from_this_surface": [{"leaves_as": "AuCl₂(g)", "its_unpaired_electrons_in_r²SCAN+rVV10": 1, "energy_eV": {"r²SCAN+rVV10": 1.99, "RPBE": 0.6, "rev-vdW-DF2": 1.7}, "methods_on_the_sign": "they agree", "bonds_cut": {"Au–Cl": 2}, "net_bonds_gained_by_the_rest": {"Au–Cl": 3}, "its_ligands": "It had 2 of its 2 ligands already.", "atoms_tried": 7, "largest_move_of_the_rest_Å": 1.3}, {"leaves_as": "AuCl(g)", "its_unpaired_electrons_in_r²SCAN+rVV10": 0, "energy_eV": {"r²SCAN+rVV10": 3.14, "RPBE": 0.74, "rev-vdW-DF2": 2.6}, "methods_on_the_sign": "they agree", "bonds_cut": {"Au–Au": 8, "Au–Cl": 1}, "its_ligands": "It had 1 of its 1 ligand already.", "atoms_tried": 7, "largest_move_of_the_rest_Å": 1.16}, {"leaves_as": "AuCl₃(g)", "its_unpaired_electrons_in_r²SCAN+rVV10": 0, "energy_eV": {"r²SCAN+rVV10": 2.14, "RPBE": 0.32, "rev-vdW-DF2": 1.83}, "methods_on_the_sign": "they agree", "bonds_cut": {"Au–Cl": 2}, "net_bonds_gained_by_the_rest": {"Au–Cl": 1}, "its_ligands": "It had 3 of its 3 ligands already.", "atoms_tried": 7, "largest_move_of_the_rest_Å": 1.63}], "from_the_starting_surface": [{"leaves_as": "Au(g)", "its_unpaired_electrons_in_r²SCAN+rVV10": 1, "energy_eV": {"r²SCAN+rVV10": 4.62, "RPBE": 3.02, "rev-vdW-DF2": 4.09}, "methods_on_the_sign": "they agree", "bonds_cut": {"Au–Au": 9}, "atoms_tried": 1, "largest_move_of_the_rest_Å": 0.1}]}, "the_modified_layer": {"about": "All in r²SCAN+rVV10, as means over each group. For the surface's own atoms, two numbers are the values before and after the modification. Bonds are judged by distance. A back bond joins two of the starting surface's atoms, other than H and terminal groups, and counts as broken once it's 25% longer or another atom has gone into it. ICOHP (more negative for a stronger covalent bond, and not a bond energy) and the bond order ICOBI come from our DFT code's own, still provisional projection, and compare only between bonds of the same elements. Bader's charges are left out where their basins are in doubt. Löwdin's depend on the projection, and show only trends.", "added_atoms": [{"atoms": "4 Cl, bonded to 1 Au", "height_over_those_Å": 1.25, "Bader_charge_e": -0.29, "Löwdin_charge_e": -0.3, "Cl–Au": {"length_Å": 2.263, "ICOHP_eV": -3.14, "ICOBI": 0.56}}, {"atoms": "4 Cl, bonded to 2 Au, with at least one of those over 0.6 Å above it", "height_over_those_Å": 0.58, "Bader_charge_e": -0.33, "Löwdin_charge_e": -0.33, "Cl–Au": {"length_Å": 2.433, "range_Å": [2.33, 2.57], "ICOHP_eV": -1.88, "ICOBI": 0.28}}, {"atoms": "3 Cl, bonded to 2 Au", "height_over_those_Å": 1.84, "Bader_charge_e": -0.34, "Löwdin_charge_e": -0.36, "Cl–Au": {"length_Å": 2.449, "range_Å": [2.42, 2.51], "ICOHP_eV": -1.73, "ICOBI": 0.28}}, {"atoms": "1 Cl, bonded to 3 Au", "height_over_those_Å": 0.87, "Bader_charge_e": -0.41, "Löwdin_charge_e": -0.46, "Cl–Au": {"length_Å": 2.625, "range_Å": [2.53, 2.72], "ICOHP_eV": -0.96, "ICOBI": 0.14}}], "lowest_and_highest_added_atom_over_the_starting_top_Å": [0.09, 5.3], "mean_distance_to_the_nearest_like_added_atom_Å": {"Cl": 3.25}, "the_surface's_atoms": [{"atoms": "9 Au, bonded to 1 Cl of the added atoms", "rise_Å": -0.07, "Bader_charge_e": [-0.03, 0.16], "change_of_Löwdin_charge_e": 0.2, "back_bonds_an_atom": {"before": 9.3, "kept": 8.4, "broken": 0.9}, "kept_back_bonds": {"to": "Au", "length_Å": [2.906, 2.882], "ICOHP_eV": [-0.67, -0.68], "ICOBI": [0.104, 0.105]}}, {"atoms": "2 Au, bonded to 2 Cl of the added atoms", "rise_Å": 0.05, "Bader_charge_e": [-0.03, 0.23], "change_of_Löwdin_charge_e": 0.28, "back_bonds_an_atom": {"before": 9.0, "kept": 7.0, "broken": 2.0}, "kept_back_bonds": {"to": "Au", "length_Å": [2.909, 2.897], "ICOHP_eV": [-0.66, -0.69], "ICOBI": [0.103, 0.112]}}, {"atoms": "2 lifted Au, bonded to 4 Cl of the added atoms", "rise_Å": 3.65, "Bader_charge_e": [-0.04, 0.83], "change_of_Löwdin_charge_e": 0.9, "back_bonds_an_atom": {"before": 9.0, "kept": 0.0, "broken": 9.0}}], "broken_back_bonds_in_the_cell": 17}, "levels_eV": {"work_function_before_and_after": {"r²SCAN+rVV10": [5.27, 7.6], "RPBE": [4.99, 7.26], "rev-vdW-DF2": [5.44, 7.48]}, "its_change": {"r²SCAN+rVV10": 2.33, "RPBE": 2.27, "rev-vdW-DF2": 2.04}}, "other_structures": {"others_that_r²SCAN+rVV10_relaxed_to_within_0.01_to_0.2_eV_a_cell": 2, "some_with_other_sites_or_bonds (which needn't be the next lowest)": [{"r²SCAN+rVV10_energy_above_this_one_eV_a_cell": 0.32, "added_atoms": "6 Cl bonded to 2 Au; 3 Cl bonded to 1 Au; 3 Cl bonded to 2 Au, with at least one of those over 0.6 Å above it. Broken bonds of the surface's own: 22."}]}, "structure": {"about": "Relaxed in r²SCAN+rVV10, in Cartesian Å, and without its 36 deepest atoms.", "cell": [[10.044, 0.0, 0.0], [-5.022, 8.698, 0.0], [0.0, 0.0, 29.0]], "added": ["Cl 0.33 0.98 16.78", "Cl 2.46 3.36 16.63", "Cl -0.39 8.67 16.25", "Cl 2.75 8.09 15.85", "Cl -1.12 6.42 13.96", "Cl -3.76 8.53 13.92", "Cl 3.59 2.35 13.82", "Cl 2.12 5.70 13.80", "Cl 6.83 1.67 13.37", "Cl 5.34 5.33 13.30", "Cl -0.08 2.89 13.04", "Cl 3.90 8.24 11.57"], "others": ["Au 1.91 1.63 15.29", "Au 0.84 7.26 14.97", "Au 1.40 8.63 11.60", "Au -0.96 7.23 11.53", "Au 4.07 1.38 11.49", "Au 1.56 0.01 11.44", "Au 1.61 5.78 11.39", "Au 4.09 4.37 11.38", "Au 1.70 2.88 11.38", "Au -0.97 4.36 11.34", "Au -3.38 5.85 11.34", "Au 6.61 2.95 11.32", "Au 0.81 7.26 9.17", "Au -1.73 8.68 9.16", "Au 5.81 1.40 9.10", "Au 3.31 2.91 9.10", "Au 0.79 1.43 9.09", "Au -1.72 5.78 9.09", "Au 8.36 2.83 9.08", "Au 3.33 5.82 9.08", "Au 0.81 4.36 9.06", "Au 3.33 8.70 9.06", "Au 5.81 7.25 9.05", "Au 5.84 4.31 9.04"]}, "run_times": ["r²SCAN+rVV10 relaxation of the starting surface in our DFT code, with other functionals' single points (60 atoms): 2,122 s on 16 vCPUs (Intel Xeon).", "r²SCAN+rVV10 relaxations of a gas in our DFT code, with other functionals' single points, 8 runs (1 to 4 atoms): 29 to 2,242 s each on 8 vCPUs (AMD EPYC, AMD EPYC 9755).", "relaxations with the treatment undone, on the learned potential PET-MAD-S (1.6): 22 s on 32 vCPUs (AMD EPYC 9755).", "r²SCAN+rVV10 relaxations of the surfaces that products leave behind, in our DFT code, with other functionals' single points, 2 runs (59 to 68 atoms): 1,053 to 6,431 s each on 32 vCPUs (AMD EPYC, Intel Xeon).", "basin hopping on the learned potentials PET-MAD-XS and PET-MAD-S (1.6), 2 runs (72 atoms): 1,768 to 1,851 s each on 16 vCPUs (AMD EPYC, Intel Xeon).", "random changes to structures, with no calculation, 2 runs: 4 to 5 s each on 4 vCPUs (AMD EPYC).", "relaxations with a learned potential, and not DFT, 5 runs (72 atoms): 2 to 35 s each on one shared H100.", "r²SCAN+rVV10 relaxations of a coverage's candidates in our DFT code, with other functionals' single points (72 atoms): 7,217 s on 32 vCPUs (Intel Xeon).", "a look for atoms to remove, on the learned potential PET-MAD-S (1.6): 88 s on 32 vCPUs (AMD EPYC 9755)."]}